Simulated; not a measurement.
{"formula": "Ti3SbN", "space_group": "C2/m", "property": "optical response and colour of a metal", "method": {"name": "r²SCAN", "program": "dft", "known_error": "In our tests on 21 metals, its reflectance near 633 nm missed the measured one by 4 percentage points in the median, but by 19 to 28 in copper, TiN and AuAl₂, and in an earlier test by 38 in VN."}, "notes": ["The spectrum is that of independent particles, without local fields or spin–orbit coupling. The free electrons' damping isn't calculated, but taken as 0.1 eV. The transitions between bands are smeared by 0.1 eV, and their lifetimes, which would smooth peaks and dips, are left out.", "A reflectance is a flat surface's at normal incidence, and the colour is that of its mirror reflection in daylight. They and ε are means over polarisations. The film is free-standing and has that mean ε, and the sunlight is AM1.5G. The sphere is far smaller than the wavelength, and a value for a range is a mean over photon energy.", "The lowest plasmon is taken as the first energy at which ε₁ rises through zero with an ε₂ under 2, or under 5 if that zero is sharp. The strongest peak of energy loss can lie far higher. Over 8 eV ε₁ often grazes zero, so the plasmon can be many eV wide, and another zero could have counted. Its energy hasn't been tested against measurement."], "structure": {"cell": {"a": 9.872, "b": 4.05, "c": 8.432, "beta": 115.84}, "sites": [["Ti", "4i", 0.1166, 0, 0.1768], ["Ti", "4i", 0.1315, 0, 0.6841], ["Ti", "4i", 0.3533, 0, 0.0539], ["Sb", "4i", 0.393, 0, 0.5894], ["N", "4i", 0.1203, 0, 0.9326]], "relaxed_in": "r²SCAN", "starting_structure": "a calculated one from the Alexandria database"}, "values": {"unscreened_plasma_energy_of_free_electrons_eV": 2.38, "least_unscreened_plasma_energy_over_polarisations_eV": 2.22, "polarisation_of_plasmon_and_onset": "none, as they are those of the mean ε", "lowest_plasmon_eV": 16.94, "interband_onset_eV": null, "reflectance_percent": {"450 nm": 50, "550 nm": 54, "633 nm": 55, "650 nm": 55}, "permittivity_at_633_nm": {"ε1": 2.2, "ε2": 23}, "interband_ε2": {"0.5 eV": 57, "0.75 eV": 40, "1 eV": 34, "1.25 eV": 32, "1.5 eV": 30, "2 eV": 23, "3 eV": 14, "5 eV": 9.7}, "colour_CIELAB": {"L*": 78, "a*": 0, "b*": 3, "C*": 3}, "sunlight_absorbed_by_an_opaque_piece_percent": 44, "daylight_through_a_10_nm_film_percent": 22, "width_of_hyperbolic_range_eV": 0.0, "absorption_of_a_small_sphere_in_water_um2_per_um3": {"400 to 700 nm": 14, "700 to 1350 nm": 4.4}, "mean_interband_ε2_from_800_to_2500_nm": 37}, "ground_state": {"method": "r²SCAN", "program": "dft", "energy_above_hull_meV_per_atom": 102, "magnetic_order": "none"}, "notes_on_the_results": {"notes": ["The free electrons' plasma energy is 2.38 eV (2.5 along b, 2.4 perpendicular to the bc plane and 2.2 along c). The mean ε₁ first rises through zero at 0.58 eV, but with an ε₂ of 51 that is too damped to count as a plasmon. The lowest zero that is sharp, or has little loss, is the plasmon at 16.94 eV.", "The mean ε₂ of the transitions between bands is already over 1 at 0.3 eV, the lowest energy that is looked at, so no onset is given. A clear window, in which it stays under 1 just above the plasmon, is looked for only where the plasmon lies under 5 eV.", "At 633 nm, depending on the polarisation, the reflectance runs from 53 to 57%, a contrast of 3 points by the unrounded values.", "The absorption of a small sphere of it in water has no strong, clear peak between 0.5 and 5 eV, but rises to 50 μm² per μm³ by 5 eV. The sphere's plasmon needs ε₁ near −3.5 and a small ε₂.", "From 1.98 eV to 5.46 eV, ε₁ is negative for one polarisation and positive for another, and that is the widest of several such stretches. But to count as hyperbolic it has to be larger in size than ε₂ in both, and no such range is 0.05 eV wide. Within that stretch it comes nearest at 3.76 eV, where ε is −2.4 + 12i at 12° from a and 2.3 + 11i at 14° from c.", "The remaining notes are on the crystal's structure and ground state.", "Another structure of this formula, one from Alexandria in space group Cmcm, lies 89 meV per atom below the crystal."]}, "run_times": {"this_property": ["r²SCAN single point with independent-particle optics (10 atoms, 432 k-points, 216-point k-mesh for the optics, 135 bands, k·p interpolation between the k-points): 41 s on 16 vCPUs (Intel Xeon)."]}}